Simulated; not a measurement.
{"formula": "Sr2ZnRuO6", "space_group": "I4/m", "property": "relaxed structure and formation energy", "method": {"name": "r²SCAN", "program": "dft", "known_error": "On oxides and halides in our tests, it missed measured formation enthalpies by 0.07 eV per atom and volumes by 1% on average. Its competing phases and elements may have used any of our builds. Put on one zero, their energies agreed within 0.13 meV per atom in nine of ten, but about one magnetic run in fifty ended in another state."}, "notes": ["A learned potential took the relaxation's first steps, and DFT finished it. No distortion of lower symmetry was looked for, except any that an order of spins or orbitals brings, so the crystal may be unstable against one.", "The hull is built from a list of measured and predicted phases of these elements, in the same method. Most of those were relaxed by a learned potential and then loosely by DFT, which in a few left the potential's cell as it was.", "In our tests the cohesive energies of 22 transition metals missed by 0.4 eV per atom on average, and a compound carries its elements' errors in proportion.", "The states at the Fermi level are averaged over about 0.1 eV.", "A label such as O1 counts that element's sites, in the structure's order.", "The formation energy is relative to fcc Sr (ferromagnetic in r²SCAN, unlike the real metal; the moments lower that metal by about 8 meV per Sr atom), hcp Zn, hcp Ru and O₂ molecules.", "Our list of phases has no other structure of this formula, so none was compared.", "Without a U, r²SCAN can turn an insulating oxide or halide with moments into a metal.", "The calculation leaves out spin–orbit coupling, which is strong on Ru, and can change or remove the moments, and with them the order and any gap.", "r²SCAN can give a metal moments that are too large, or that the real one lacks, and can choose the wrong order."], "caution": "Some of these results are doubtful; see the notes after them.", "structure": {"cell": {"a": 5.52, "c": 8.015}, "sites": [["Sr", "4d", 0, 0.5, 0.25], ["Zn", "2a", 0, 0, 0], ["Ru", "2b", 0, 0, 0.5], ["O", "4e", 0, 0, 0.2596], ["O", "8h", 0.219, 0.2988, 0]], "relaxed_in": "r²SCAN", "before_relaxation": {"source": "a calculated one from the Open Quantum Materials Database", "space_group": "I4/m", "cell": {"a": 5.537, "c": 8.063}, "sites": [["Sr", "4d", 0, 0.5, 0.25], ["Zn", "2a", 0, 0, 0], ["Ru", "2b", 0, 0, 0.5], ["O", "4e", 0, 0, 0.2586], ["O", "8h", 0.2113, 0.3044, 0]]}}, "values": {"formation_energy_eV_per_atom": -2.072, "energy_above_hull_meV_per_atom": 10, "cohesive_energy_eV_per_atom": 4.91, "band_gap_eV": 0.0, "states_at_fermi_level_per_eV_per_atom": 0.45, "unenhanced_sommerfeld_coefficient_mJ_per_K2_per_mol_of_atoms": 1.05, "density_g_per_cm3": 5.95, "volume_Å3_per_atom": 12.21, "magnetic_order": "ferromagnetic", "kind_of_order_is_decided_in_this_method": true, "net_moment_μB_per_formula_unit": 2.0, "dimensions_of_bonding": 3, "is_polar": false, "nearest_neighbours_Å": {"Ru–O": 1.91, "Zn–O": 2.05, "Sr–O": 2.59}, "neighbours": {"Sr": "12 O (4 at 2.59, 4 at 2.76 and 4 at 3.02 Å) [SrO₁₂ cuboctahedron]", "Zn": "6 O (4 at 2.05 and 2 at 2.08 Å) [ZnO₆ octahedron]", "Ru": "6 O (4 at 1.91 and 2 at 1.93 Å) [RuO₆ octahedron]", "O1": "1 Ru at 1.93 Å, 1 Zn at 2.08 Å (Ru–O–Zn 180°) and 4 Sr at 2.76 Å", "O2": "1 Ru at 1.91 Å, 1 Zn at 2.05 Å (Ru–O–Zn 162°) and 4 Sr (2 at 2.59 and 2 at 3.02 Å)"}, "shortest_distances_of_other_pairs_Å": {"Sr–Zn": 3.41, "Sr–Ru": 3.41, "Sr–Sr": 3.9, "Zn–Ru": 3.9}, "lowest_mixture_of_other_formulas": [{"formula": "Sr3ZnRu2O9", "space_group": "P2_1/c", "share_of_atoms": 0.75, "formation_energy_eV_per_atom": -2.139, "structure_is_by_analogy": true}, {"formula": "SrO2", "space_group": "C2/c", "share_of_atoms": 0.15, "formation_energy_eV_per_atom": -2.097, "structure_is_from": "OQMD"}, {"formula": "ZnO", "space_group": "P6_3mc", "share_of_atoms": 0.1, "formation_energy_eV_per_atom": -1.636, "structure_is_from": "the Materials Project"}], "energy_above_that_mixture_meV_per_atom": 10}, "notes_on_the_results": {"notes": ["Through its 12 O, Sr shares faces with 6 Sr, 4 Zn and 4 Ru, and corners with 12 Sr. Through its 6 O, Zn shares faces with 8 Sr, and corners with 6 Ru. Through its 6 O, Ru shares faces with 8 Sr, and corners with 6 Zn.", "The SrO₂ in the mixture lies 9 meV per atom below a measured form, which is in space group I4/mmm (COD 1010114).", "The Ru ions lie on a symmetry axis and, by a rough count from the net moment, may have their d level partly filled. Uniform strains that split it led to no clearly lower state, but no run started from a Jahn–Teller distortion that alternates from ion to ion. So r²SCAN could have missed a gap that needs such a distortion, or an order of the orbitals or charges."]}, "run_times": {"relaxation_and_ground_state": ["The learned potential PET-MAD, first guess at the structure, which DFT may not use (10 atoms): 14 s on 4 vCPUs (AMD EPYC).", "r²SCAN single point, 9 runs: from 7 s (10 atoms, 144 k-points, light settings) to 12 s (20 atoms, 72 k-points, spin-polarised, light settings) on 4 vCPUs, summing to 83 s.", "r²SCAN single point, 8 runs (spin-polarised): from 7 s (20 atoms, 72 k-points, light settings) to 2.2 min (40 atoms, 256 k-points) on 16 vCPUs (AMD EPYC), summing to 4.8 min.", "r²SCAN relaxation, 4 runs (spin-polarised): from 11 s (10 atoms, 300 k-points, 5 steps) to 56 s (40 atoms, 84 k-points, 5 steps) on 16 vCPUs (AMD EPYC), summing to 2.0 min.", "r²SCAN single point with band energies, 2 runs (10 atoms, 1,024 k-points, spin-polarised): 15 s (bands at 15 k-points) and 24 s (bands at 242 k-points) on 16 vCPUs (AMD EPYC).", "Together these used 2.1 vCPU-hours."]}}